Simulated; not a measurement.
{"formula": "YPd2Ge2", "space_group": "I4/mmm", "property": "dilute substitutional solute", "of": {"solute": "S"}, "method": {"name": "r²SCAN supercell, relaxed in a fixed cell and corrected for its strain", "program": "dft", "known_error": "In pure non-magnetic metals, plain r²SCAN missed 22 measured heats of solution by 0.13 eV on average and up to 0.5, 32 changes of volume by 0.6 Å³ and up to 3.8, with transition metals' the worst, and 18 bindings with a vacancy by 0.07 eV and up to 0.2, and all three heats at saturation were 0.3 to 0.7 eV too high; no compound was checked."}, "notes": ["One atom of S took the place of one of Ge or Pd or Y in a supercell of 50 atoms that repeats every 9.5 Å, and the atoms were relaxed in the fixed cell. Each of three unlike sites was calculated."], "caution": "Some of these results are doubtful; see the notes after them.", "structure": {"cell": {"a": 4.233, "c": 10.152}, "sites": [["Y", "2a", 0, 0, 0], ["Pd", "4d", 0, 0.5, 0.25], ["Ge", "4e", 0, 0, 0.3806]], "relaxed_in": "r²SCAN", "starting_structure": "a calculated one from the Open Quantum Materials Database"}, "values": {"replaces": "Ge", "heat_of_solution_from_its_element_eV": -0.38, "chemical_potential_of_the_replaced_atom_for_that_heat_from_its_element_eV": -0.35, "heat_of_solution_at_saturation_eV": 2.17, "change_of_volume_Å3_per_solute_atom": -1.5}, "ground_state": {"method": "r²SCAN", "program": "dft", "energy_above_hull_meV_per_atom": 0, "magnetic_order": "none"}, "notes_on_the_results": {"notes": ["Its heat of solution on Ge is −0.38 eV, counted from orthorhombic S₈ (space group Fddd), so dissolving it gives off heat. That is for the growth of the host that favours the solute most, with a chemical potential, counted from the element at 0 K, of −0.35 eV for Ge, in equilibrium with solid Y₃Pd₄Ge₄ (structure by analogy) and solid YPd₃Ge₂ from Alexandria. The heat would be 0.59 eV on Pd and 1.74 eV on Y, in the growth that favours each. So those differences needn't be site preferences. The S prefers the site of Ge to that of Pd by 1.28 eV where the host is grown poorest in Ge, the site of Ge to that of Pd by 0.64 eV where it is poorest in Pd, and the site of Ge to that of Pd by 0.76 eV where it is poorest in Y. At saturation the heat on Ge is 2.17 eV, with chemical potentials, counted from the elements at 0 K, of −2.58 eV for S and −0.38 eV for Ge, in equilibrium with solid Y₃Pd₄Ge₄ (structure by analogy), solid Y₂S₃ (structure by analogy) and solid YPd₅Ge₃ (structure by analogy). That heat depends on how stable solid Y₃Pd₄Ge₄, solid Y₂S₃ and solid YPd₅Ge₃ really are, for which only a predicted structure was used. The higher the heat at saturation, the less dissolves.", "With the S on Ge, relaxing moves the nearest atoms: 1 Ge by 0.14 Å outwards; 4 Pd by 0.01 Å outwards. The S ends 0.20 Å off the site, and as nearest neighbours has 1 Ge at 2.36 Å and 4 Pd at 2.62 Å. By the cell's stress and the host's bulk modulus, each atom of S would shrink the crystal by 1.5 Å³, or 8% of a mean atom's volume. This state has no moments, and no run started with one on the solute.", "On Pd the S would change the volume by +8.2 Å³, ends 1.09 Å off the site, and has 2 Ge at 2.40 Å and 2 Y at 2.59 to 2.69 Å. On Y it would change the volume by +6.6 Å³, ends 1.50 Å off the site, and has 2 Pd at 2.61 Å, 4 Ge at 2.63 to 2.70 Å and 1 Y at 2.72 Å.", "No site between the atoms was calculated. Each cell was relaxed again after the S had been pushed 0.3 Å off its place, so that no symmetry could hold it. That lowered the cell's energy by 1.66 eV for the lone S on Y, and the results above are for that form. A lower form may still have been missed. Zero-point motion and the entropy of vibrations are left out.", "The remaining notes are on the crystal's structure and ground state.", "Learned potentials relaxed some other structures of this formula and put them higher, and DFT didn't calculate them, so one may still be lower."]}, "run_times": {"this_property": ["Choice of a supercell: 3 s on 16 vCPUs (AMD EPYC).", "r²SCAN single point, 11 runs: from 27 s (5 atoms, 1,750 k-points) to 3.8 min (50 atoms, 175 k-points) on 16 vCPUs (AMD EPYC), summing to 20 min.", "r²SCAN relaxation in a fixed cell, 10 runs (50 atoms, 18 k-points): from 26 s (4 steps) to 2.0 min (11 steps) on 16 vCPUs (AMD EPYC), summing to 11 min.", "Together these used 8.1 vCPU-hours.", "Its runs, timed or not, include those on the perfect crystal, but not any shared ones behind its elements' energies and its competing phases."]}}